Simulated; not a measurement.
{"formula": "La2Pt6P3", "space_group": "I4_1/amd", "property": "electric field gradients and quadrupole couplings", "method": {"name": "r²SCAN", "program": "dft", "known_error": "In our tests on 74 crystals, 83 quadrupole couplings of various elements lay typically 10% from the measured ones, and within 25% four times in five, though small ones can be far off."}, "notes": ["The gradients are for atoms at rest. Vzz is the tensor's principal value of largest size. A coupling is the size of eQVzz/h, for the isotope's tabulated quadrupole moment Q (Stone, IAEA, INDC(NDS)-0833, 2021). A site's number counts its element's sites in the structure's order.", "Spin–orbit coupling is left out, which can move the gradients at and beside Pt. In our tests it moved some heavy elements' by next to nothing, and Bi's in Bi₂Se₃ by over half."], "caution": "Some of these results are doubtful; see the notes after them.", "values": {"sites": {"La": {"Vzz_1e21_V_per_m2": 4.93, "asymmetry": 0.68, "Vzz_axis": "at right angles to c", "isotope": "139La", "quadrupole_coupling_size_MHz": 24.6, "highest_NQR_line_MHz": 5.0}, "Pt1": {"Vzz_1e21_V_per_m2": null}, "Pt2": {"Vzz_1e21_V_per_m2": null}, "Pt3": {"Vzz_1e21_V_per_m2": null}, "P1": {"Vzz_1e21_V_per_m2": 0.52, "asymmetry": 0.0}, "P2": {"Vzz_1e21_V_per_m2": null}}}, "structure": {"origin_choice": 2, "cell": {"a": 4.168, "c": 46.158}, "sites": [["La", "8e", 0, 0.25, 0.1746], ["Pt", "8e", 0, 0.25, 0.1001], ["Pt", "8e", 0, 0.25, 0.2739], ["Pt", "8e", 0, 0.25, 0.7718], ["P", "4a", 0, 0.75, 0.125], ["P", "8e", 0, 0.25, 0.048]], "relaxed_in": "r²SCAN", "starting_structure": "a guess, made by putting other elements into another crystal's structure, and relaxing or resizing it with learned potentials"}, "ground_state": {"method": "r²SCAN", "program": "dft", "energy_above_hull_meV_per_atom": 17, "magnetic_order": "none"}, "notes_on_the_results": {"notes": ["In 10²¹ V/m², Vzz comes out as +53.0 (asymmetry 0.40) at Pt1, +5.8 (asymmetry 0.42) at Pt2 and +5.4 (asymmetry 0.85) at Pt3. That isn't given as a value, since it's what is left of large parts that cancel, on which our codes have disagreed.", "In 10²¹ V/m², Vzz comes out as −0.32 (asymmetry 0.18) at P2. That isn't given as a value, since it changes much with the k-points.", "At P1, a coarser mesh of k-points may change the gradient by up to a quarter, or by 0.04 × 10²¹ V/m² where it is small.", "Where the asymmetry is near 1, Vzz's sign and axis say little."]}, "run_times": {"this_property": ["r²SCAN single point with electric field gradients, 2 runs (22 atoms): 24 s (288 k-points) and 44 s (484 k-points) on 16 vCPUs (Intel Xeon)."]}}